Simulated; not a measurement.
{"formula": "ZnCrAsO6", "space_group": "P4_2nm", "property": "band gap and magnetic moments under pressure", "method": {"name": "r²SCAN+U (U = 1 eV on Cr), from cells of slightly less and more volume with the shape and atoms relaxed, at 0 K", "program": "dft", "known_error": "In our tests of r²SCAN on nine mostly stiff crystals without moments, the gap's dE/d ln V was on average 1.0 eV from the measured one and its dE/dP 7 meV per GPa, though a soft crystal's error per GPa can be many times that, and those tests say nothing of a magnet's slopes."}, "notes": ["The remaining notes are on the crystal's structure and ground state.", "r²SCAN+U can choose the wrong magnetic order, or give one to a crystal that really has none."], "structure": {"cell": {"a": 4.424, "c": 8.806}, "sites": [["Zn", "2a", 0, 0, 0], ["Cr", "2a", 0, 0, 0.3349], ["As", "2a", 0, 0, 0.6637], ["O", "4c", 0.1837, 0.1837, 0.4984], ["O", "4c", 0.2082, 0.2082, 0.8159], ["O", "4c", 0.2145, 0.2145, 0.1725]], "relaxed_in": "r²SCAN+U (U = 1 eV on Cr)", "starting_structure": "a calculated one from the Alexandria database"}, "values": {"gap_slope_with_pressure_meV_per_GPa": 12.0, "gap_slope_with_log_volume_eV": -2.62, "least_direct_gap_slope_with_log_volume_eV": -4.41, "log_moment_slope_with_log_volume": 2.29, "hydrostatic_bulk_modulus_GPa": 218}, "ground_state": {"method": "r²SCAN+U", "program": "dft", "energy_above_hull_meV_per_atom": 147, "band_gap_eV": 0.16, "magnetic_order": "ferromagnetic"}, "notes_on_the_results": {"notes": ["With 1% less and more volume (steps of 0.01 in ln V), and the shape and atoms relaxed, in the same magnetic order, the pressure changes by +2.24 and −2.12 GPa, which is a bulk modulus of 218 GPa. Each 1% of volume changes a by 0.36% and c by 0.28%.", "The r²SCAN+U gap changes by +26 meV when squeezed and by −26 meV when stretched, so dE/d ln V is −2.62 eV and dE/dP is 12.0 meV per GPa.", "The least direct gap changes by +44 meV when squeezed and by −44 meV when stretched, so its dE/d ln V is −4.41 eV and its dE/dP is 20.2 meV per GPa.", "The integral of the spin density's size, which is 0.24 μB per atom, changes by −2.21% when squeezed and by +2.37% when stretched, so d ln m/d ln V is 2.29. The net moment doesn't change.", "The remaining notes are on the crystal's structure and ground state.", "In our tests on oxides of tetravalent or pentavalent Cr, so narrow a gap in r²SCAN with a U was typically a quarter of HSE06's. So it may be several times too narrow, though the only one that we could set against measurement was too wide."]}, "run_times": {"this_property": ["r²SCAN+U relaxation in a fixed cell, 5 runs (18 atoms, 216 k-points, spin-polarised): from 19 s (1 step) to 47 s (6 steps) on 16 vCPUs (AMD EPYC), summing to 2.8 min.", "r²SCAN+U single point with band energies, 3 runs (18 atoms, 216 k-points, spin-polarised): from 33 s (bands at 93 k-points) to 40 s (bands at 94 k-points) on 16 vCPUs, summing to 1.9 min.", "Together these used 74 vCPU-minutes."]}}